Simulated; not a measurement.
{"series": "on hydroxylated anatase TiO₂(001), with 4.7 terminal OH per nm²: a precursor of Ti binds at O–H and loses Cl as HCl", "what_changes": "the rest of the precursor", "about": "These values are gathered from the members' own records, and the series may have further members that aren't given here. A pair of members is compared in the methods that have both. The methods disagree on it if two put it in opposite orders, each by more than any stated margin, and it's otherwise too close to tell if one is within that margin. Signs are counted likewise. A percentage is null where the mean size is within the margin. Agreement between methods doesn't show that they're right.", "quantities": [{"quantity": "the barrier from the lowest earlier minimum on the surface to the saddle, in eV", "methods_and_checks": ["Plane-wave PAW DFT on slabs in the DFT code, with no zero-point terms. A learned potential proposed the structures, r²SCAN+rVV10 converged them, and any other method is a single point on those. This sort of step missed our check against measurements. Against 4 measured apparent activation energies, of silanes with silica's OH and of water with Al–CH₃, with zero-point terms added, r²SCAN+rVV10 was off by 0.27 eV on average (31% of their mean size), and too low in 2. On the same structures the error was 0.26 eV (30%) in HSE06-D3(BJ), 0.28 eV (33%) in rev-vdW-DF2, 0.48 eV (56%) in RPBE. Of 5 differences over 0.3 eV between those cases, r²SCAN+rVV10 had the right sign in 3, and was off by 0.45 eV (55%) on average. One reference was measured in supercritical CO₂, and one is our slope through two measured rates. No barrier of a metal precursor, or on a nitride, was checked. As a rough test of energies, one molecule's ligand exchanges in r²SCAN+rVV10 released this share of a whole cycle's measured heat, which includes the film's condensation: 72% for Al₂O₃. RPBE has no dispersion term, so can put a state that dispersion binds, as it does a large adsorbed molecule, far too high. The methods' agreement is therefore also counted without it."], "members": [{"member": "TiCl₄", "note": "Its own record lists a doubt. ", "r²SCAN+rVV10": 0.24, "HSE06-D3(BJ)": 0.23, "rev-vdW-DF2": 0.21, "RPBE": 0.15, "ωB97M-V": 0.31}, {"member": "TiCp₂Cl₂", "note": "Its own record lists a doubt. ", "HSE06-D3(BJ)": 1.26, "RPBE": 1.43, "ωB97M-V": 1.21}]}, {"quantity": "the largest rise on the whole way from the reactants to the products, any desorption included, in eV", "methods_and_checks": ["Plane-wave PAW DFT on slabs in the DFT code, with no zero-point terms. A learned potential proposed the structures, r²SCAN+rVV10 converged them, and any other method is a single point on those. This sort of step missed our check against measurements. Against 4 measured apparent activation energies, of silanes with silica's OH and of water with Al–CH₃, with zero-point terms added, r²SCAN+rVV10 was off by 0.27 eV on average (31% of their mean size), and too low in 2. On the same structures the error was 0.26 eV (30%) in HSE06-D3(BJ), 0.28 eV (33%) in rev-vdW-DF2, 0.48 eV (56%) in RPBE. Of 5 differences over 0.3 eV between those cases, r²SCAN+rVV10 had the right sign in 3, and was off by 0.45 eV (55%) on average. One reference was measured in supercritical CO₂, and one is our slope through two measured rates. No barrier of a metal precursor, or on a nitride, was checked. As a rough test of energies, one molecule's ligand exchanges in r²SCAN+rVV10 released this share of a whole cycle's measured heat, which includes the film's condensation: 72% for Al₂O₃. RPBE has no dispersion term, so can put a state that dispersion binds, as it does a large adsorbed molecule, far too high. The methods' agreement is therefore also counted without it."], "members": [{"member": "TiCl₄", "note": "Its own record lists a doubt. ", "r²SCAN+rVV10": 0.69, "HSE06-D3(BJ)": 0.65, "rev-vdW-DF2": 0.58, "RPBE": 0.36, "ωB97M-V": 0.55}, {"member": "TiCp₂Cl₂", "note": "Its own record lists a doubt. ", "HSE06-D3(BJ)": 1.26, "RPBE": 1.43, "ωB97M-V": 1.21}]}, {"quantity": "the saddle's energy from the gas, in eV", "methods_and_checks": ["Plane-wave PAW DFT on slabs in the DFT code, with no zero-point terms. A learned potential proposed the structures, r²SCAN+rVV10 converged them, and any other method is a single point on those. This sort of step missed our check against measurements. Against 4 measured apparent activation energies, of silanes with silica's OH and of water with Al–CH₃, with zero-point terms added, r²SCAN+rVV10 was off by 0.27 eV on average (31% of their mean size), and too low in 2. On the same structures the error was 0.26 eV (30%) in HSE06-D3(BJ), 0.28 eV (33%) in rev-vdW-DF2, 0.48 eV (56%) in RPBE. Of 5 differences over 0.3 eV between those cases, r²SCAN+rVV10 had the right sign in 3, and was off by 0.45 eV (55%) on average. One reference was measured in supercritical CO₂, and one is our slope through two measured rates. No barrier of a metal precursor, or on a nitride, was checked. As a rough test of energies, one molecule's ligand exchanges in r²SCAN+rVV10 released this share of a whole cycle's measured heat, which includes the film's condensation: 72% for Al₂O₃. RPBE has no dispersion term, so can put a state that dispersion binds, as it does a large adsorbed molecule, far too high. The methods' agreement is therefore also counted without it."], "members": [{"member": "TiCl₄", "note": "Its own record lists a doubt. ", "r²SCAN+rVV10": -0.59, "HSE06-D3(BJ)": -0.8, "rev-vdW-DF2": -0.43, "RPBE": 0.36, "ωB97M-V": -0.54}, {"member": "TiCp₂Cl₂", "note": "Its own record lists a doubt. ", "HSE06-D3(BJ)": 0.15, "rev-vdW-DF2": 0.31, "RPBE": 1.37, "ωB97M-V": 0.23}]}, {"quantity": "the adsorption energy, in eV", "methods_and_checks": ["Plane-wave PAW DFT on slabs in the DFT code, with no zero-point terms. A learned potential proposed the structures, r²SCAN+rVV10 converged them, and any other method is a single point on those. This sort of step missed our check against measurements. Against 4 measured apparent activation energies, of silanes with silica's OH and of water with Al–CH₃, with zero-point terms added, r²SCAN+rVV10 was off by 0.27 eV on average (31% of their mean size), and too low in 2. On the same structures the error was 0.26 eV (30%) in HSE06-D3(BJ), 0.28 eV (33%) in rev-vdW-DF2, 0.48 eV (56%) in RPBE. Of 5 differences over 0.3 eV between those cases, r²SCAN+rVV10 had the right sign in 3, and was off by 0.45 eV (55%) on average. One reference was measured in supercritical CO₂, and one is our slope through two measured rates. No barrier of a metal precursor, or on a nitride, was checked. As a rough test of energies, one molecule's ligand exchanges in r²SCAN+rVV10 released this share of a whole cycle's measured heat, which includes the film's condensation: 72% for Al₂O₃. RPBE has no dispersion term, so can put a state that dispersion binds, as it does a large adsorbed molecule, far too high. The methods' agreement is therefore also counted without it."], "members": [{"member": "TiCl₄", "note": "Its own record lists a doubt. ", "r²SCAN+rVV10": -0.83, "HSE06-D3(BJ)": -1.03, "rev-vdW-DF2": -0.64, "RPBE": 0.21, "ωB97M-V": -0.86}, {"member": "TiCp₂Cl₂", "note": "Its own record lists a doubt.", "r²SCAN+rVV10": -0.93, "HSE06-D3(BJ)": -1.11, "rev-vdW-DF2": -0.82, "RPBE": -0.06, "ωB97M-V": -0.98}], "agreement": {"margin": 0.03, "all methods but RPBE": {"on_each_member's_sign": {"agree": 2, "disagree": 0}, "on_each_pair's_order": {"agree": 1, "disagree": 0}}, "all methods": {"on_each_member's_sign": {"agree": 1, "disagree": 1}, "on_each_pair's_order": {"agree": 1, "disagree": 0}}, "HSE06-D3(BJ) against r²SCAN+rVV10": {"on_each_member's_sign": {"agree": 2, "disagree": 0}, "on_each_pair's_order": {"agree": 1, "disagree": 0}, "mean_absolute_difference_as_percent_of_the_mean_size": 21.6, "mean_absolute_difference_in_changes_between_members_as_percent_of_their_mean_size": 20.0}, "rev-vdW-DF2 against r²SCAN+rVV10": {"on_each_member's_sign": {"agree": 2, "disagree": 0}, "on_each_pair's_order": {"agree": 1, "disagree": 0}, "mean_difference": 0.15, "mean_absolute_difference_as_percent_of_the_mean_size": 17.0, "mean_absolute_difference_in_changes_between_members_as_percent_of_their_mean_size": 80.0}, "ωB97M-V against r²SCAN+rVV10": {"on_each_member's_sign": {"agree": 2, "disagree": 0}, "on_each_pair's_order": {"agree": 1, "disagree": 0}, "mean_difference": -0.04, "mean_absolute_difference_as_percent_of_the_mean_size": 4.5, "mean_absolute_difference_in_changes_between_members_as_percent_of_their_mean_size": 20.0}, "RPBE against r²SCAN+rVV10": {"on_each_member's_sign": {"agree": 1, "disagree": 1}, "on_each_pair's_order": {"agree": 1, "disagree": 0}, "mean_difference": 0.955, "mean_absolute_difference_as_percent_of_the_mean_size": 108.5, "mean_absolute_difference_in_changes_between_members_as_percent_of_their_mean_size": 170.0}}}, {"quantity": "the reaction energy, in eV", "methods_and_checks": ["Plane-wave PAW DFT on slabs in the DFT code, with no zero-point terms. A learned potential proposed the structures, r²SCAN+rVV10 converged them, and any other method is a single point on those. This sort of step missed our check against measurements. Against 4 measured apparent activation energies, of silanes with silica's OH and of water with Al–CH₃, with zero-point terms added, r²SCAN+rVV10 was off by 0.27 eV on average (31% of their mean size), and too low in 2. On the same structures the error was 0.26 eV (30%) in HSE06-D3(BJ), 0.28 eV (33%) in rev-vdW-DF2, 0.48 eV (56%) in RPBE. Of 5 differences over 0.3 eV between those cases, r²SCAN+rVV10 had the right sign in 3, and was off by 0.45 eV (55%) on average. One reference was measured in supercritical CO₂, and one is our slope through two measured rates. No barrier of a metal precursor, or on a nitride, was checked. As a rough test of energies, one molecule's ligand exchanges in r²SCAN+rVV10 released this share of a whole cycle's measured heat, which includes the film's condensation: 72% for Al₂O₃. RPBE has no dispersion term, so can put a state that dispersion binds, as it does a large adsorbed molecule, far too high. The methods' agreement is therefore also counted without it."], "members": [{"member": "TiCl₄", "note": "Its own record lists a doubt. In RPBE another of its products lies lower. ", "r²SCAN+rVV10": -0.54, "HSE06-D3(BJ)": -0.73, "rev-vdW-DF2": -0.3, "RPBE": 0.65, "ωB97M-V": -0.65}, {"member": "TiCp₂Cl₂", "note": "Its own record lists a doubt.", "r²SCAN+rVV10": -0.36, "HSE06-D3(BJ)": -0.49, "rev-vdW-DF2": -0.25, "RPBE": 0.71, "ωB97M-V": -0.42}], "agreement": {"margin": 0.03, "all methods but RPBE": {"on_each_member's_sign": {"agree": 2, "disagree": 0}, "on_each_pair's_order": {"agree": 1, "disagree": 0}}, "all methods": {"on_each_member's_sign": {"agree": 0, "disagree": 2}, "on_each_pair's_order": {"agree": 1, "disagree": 0}}, "HSE06-D3(BJ) against r²SCAN+rVV10": {"on_each_member's_sign": {"agree": 2, "disagree": 0}, "on_each_pair's_order": {"agree": 1, "disagree": 0}, "mean_difference": -0.16, "mean_absolute_difference_as_percent_of_the_mean_size": 35.6, "mean_absolute_difference_in_changes_between_members_as_percent_of_their_mean_size": 33.3}, "rev-vdW-DF2 against r²SCAN+rVV10": {"on_each_member's_sign": {"agree": 2, "disagree": 0}, "on_each_pair's_order": {"agree": 1, "disagree": 0}, "mean_difference": 0.175, "mean_absolute_difference_as_percent_of_the_mean_size": 38.9, "mean_absolute_difference_in_changes_between_members_as_percent_of_their_mean_size": 72.2}, "ωB97M-V against r²SCAN+rVV10": {"on_each_member's_sign": {"agree": 2, "disagree": 0}, "on_each_pair's_order": {"agree": 1, "disagree": 0}, "mean_difference": -0.085, "mean_absolute_difference_as_percent_of_the_mean_size": 18.9, "mean_absolute_difference_in_changes_between_members_as_percent_of_their_mean_size": 27.8}, "RPBE against r²SCAN+rVV10": {"on_each_member's_sign": {"agree": 0, "disagree": 2}, "on_each_pair's_order": {"agree": 1, "disagree": 0}, "mean_difference": 1.13, "mean_absolute_difference_as_percent_of_the_mean_size": 251.1, "mean_absolute_difference_in_changes_between_members_as_percent_of_their_mean_size": 66.7}}}]}